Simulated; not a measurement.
{"step": "Al(CH3)Cl2* → AlCl2* + CH3*", "face": "Ni₂Al₃(10-11)", "about": "Part of a network of reactions for the thermal atomic layer deposition of Ni2Al3 on itself. The slab was cut from the crystal at rev-vdW-DF2's lattice (a = 4.023, c = 4.895 Å), and is 8.5 Å thick, with its lowest 56% of atoms held and Al outermost. In rev-vdW-DF2 it had the lowest surface energy of 27 endings of 9 low-index faces that aren't polar, each in its smallest cell, at chemical potentials midway between those of the film's equilibria with its two neighbouring solids. In rev-vdW-DF2's tests of this slab with Cl, CO and an adatom, a finer k-mesh than the energies' moved an energy of adsorption by up to 0.01 eV (0.9%), a wider cell (where the site was the same) by 0.01 eV (0.9%), and more held layers by 0.04 eV (2.9%), where the percentages are of those energies' mean size.", "method": "Plane-wave PAW DFT in our DFT code. rev-vdW-DF2 made the structures and vibrations, from starts that learned potentials proposed, and r²SCAN+rVV10, optB88-vdW and RPBE are single points on those structures. optB88-vdW is close kin to rev-vdW-DF2, so their agreement shows little, and RPBE has no dispersion, so it binds large fragments too weakly. A star marks what is adsorbed. Each fragment is alone in its cell on a clean face, where a film that grows is crowded and rough. Energies are electronic, with no zero-point energy unless they say so. The slab is Al60Ni30, with its lowest 50 atoms held, in a cell of 1.21 nm² by 25 Å, with a dipole correction. Its k-mesh is 2×2 shifted for structures and 3×3 for energies, which are extrapolated from a Gaussian smearing of 0.2 eV. Each energy had a search for lower electronic states. rev-vdW-DF2's also tested for a magnet, and the other methods have spin only where it found one. Wavenumbers are with the slab held still, so by the reduced mass the stretch of a bond to one of its atoms is too low, by up to about half where that atom is much the lighter. Reactants and products are each at their lowest found, and apart, from runs that aren't among those timed here. Free molecules and solids were relaxed in rev-vdW-DF2 too, in cells and meshes of their own, and each method has one cutoff for them and the slab. Atoms count as bonded within 1.22 times the sum of their covalent radii plus 0.1 Å, and hollows of different stacking aren't told apart.", "search": "The learned potential PET-MAD began 18 scans and 40 guesses with the bonds half made, and refined the lowest, which it also tried at 24 other places. Another learned potential climbed from 32 copies of the lowest tops. DFT tried 4 of the lowest paths, and a lower one may exist. Moves between sites and conformers are taken to be faster than the step. One calculator jumped between all these structures, which is the likely cause of any warning on its trajectory's energy.", "known_errors": ["Against 15 barriers of small molecules on Ru, Rh, Ir and NiAl, derived from measurements (three are those of functionals that match molecular beams, one of them RPBE), the mean absolute error was 0.41 eV (46% of the mean size) in rev-vdW-DF2, 0.50 (55%) in r²SCAN+rVV10, 0.35 (39%) in optB88-vdW and 0.16 (18%) in RPBE. On average rev-vdW-DF2 put the 7 from the gas 0.56 eV (77%) too low, the 5 splittings on the surface 0.29 eV (31%) too low and the 3 recombinations 0.28 eV (22%) too high. In rev-vdW-DF2, 29 differences between them of over 0.2 eV (0.87 on average) were 58% off, and 86% had the right sign. So rev-vdW-DF2 missed our pass mark (0.2 eV and 25%, with differences under 50% off and 85% right in sign). RPBE met it. Trends between faces are barely tested. No measured case had a halogen, a precursor or a large ligand, or was on Mo or a silicide.", "In all 26 whole reactions that were checked against tabulated enthalpies (of metal halides, carbonyls and RuO₄), all four methods put the way from the gaseous precursor to the film too far uphill, by a mean 1.6 to 1.9 eV a molecule (47% to 57% of the mean size). Their spread doesn't show this error, and how it's shared among the steps is unknown.", "A random 162 steps were searched again on PET-MAD alone, about three times as hard and from another seed. In rev-vdW-DF2 its top was over 0.1 eV lower (about 14% of a typical barrier) in 24, and that much higher in 11. Only 10 of the lower ones were converged saddles that lead to the products, and those were at most 0.5 eV lower.", "As a test of the program alone, VASP made r²SCAN+rVV10 single points on the same structures for 1099 steps of smaller fragments without spin. Its barriers differed from our DFT code's by a mean 0.004 eV (0.6% of their mean size), and by at most 0.03."], "outcome": "The top is a saddle that was converged on DFT's forces, with a negative curvature along its mode. DFT relaxations from its two sides gave the structures before and after it. Those could stop at 0.05 eV/Å, so either may be a shelf and no true minimum.", "top_above_the_reactants_eV": {"rev-vdW-DF2": 0.65, "r²SCAN+rVV10": 0.68, "optB88-vdW": 0.66, "RPBE": 0.66, "range": "0.03 eV, 5% of their mean size (0.03 eV without RPBE)"}, "top_above_the_free_molecule_eV": {"rev-vdW-DF2": -1.71, "r²SCAN+rVV10": -1.79, "optB88-vdW": -1.78, "RPBE": -0.95, "range": "0.84 eV, 54% of their mean size (0.08 eV without RPBE)", "signs": "agree"}, "reaction_energy_eV": {"rev-vdW-DF2": 0.33, "r²SCAN+rVV10": 0.42, "optB88-vdW": 0.32, "RPBE": 0.21, "range": "0.21 eV, 66% of their mean size (0.10 eV without RPBE)", "signs": "agree"}, "rates": {"about": "By transition-state theory, at kT/h over the highest in free energy of the top and the two sides, with no tunnelling, diffusion or count of equivalent paths. Where two fragments meet, a constant is per site, and is to be multiplied by both coverages. The adsorbate's atoms vibrate harmonically on a rigid slab, with imaginary modes and those under 50 cm⁻¹ raised to that, which understates the entropy of what is loosely bound.", "°C": [200, 300, 400], "forward": {"rev-vdW-DF2_zero_point_change_to_the_top_eV": -0.02, "rev-vdW-DF2_prefactor_over_the_top_at_300_°C_per_s": "1.3e+12", "log10_rate_constant_per_s": {"rev-vdW-DF2": [5.5, 6.6, 7.4], "r²SCAN+rVV10": [5.1, 6.3, 7.2], "optB88-vdW": [5.3, 6.5, 7.3], "RPBE": [5.4, 6.6, 7.4], "range": [0.4, 0.3, 0.2], "range_without_RPBE": [0.4, 0.3, 0.2]}}, "backward": {"rev-vdW-DF2_zero_point_change_to_the_top_eV": -0.01, "rev-vdW-DF2_prefactor_over_the_top_at_300_°C_per_s": "6.2e+11", "log10_rate_constant_per_s": {"rev-vdW-DF2": [8.5, 9.0, 9.4], "r²SCAN+rVV10": [9.0, 9.5, 9.9], "optB88-vdW": [8.2, 8.9, 9.3], "RPBE": [7.1, 7.9, 8.5], "range": [1.9, 1.6, 1.4], "range_without_RPBE": [0.8, 0.6, 0.6]}}, "from_the_gas": {"about": "Of an ideal gas that is trapped at every collision, and then either leaves or takes this step, on 15 sites a nm².", "collisions_per_site_and_s_at_10_Pa": [7600.0, 6900.0, 6400.0], "log10_chance_per_collision": {"rev-vdW-DF2": [0.0, 0.0, 0.0], "r²SCAN+rVV10": [0.0, 0.0, 0.0], "optB88-vdW": [0.0, 0.0, 0.0], "RPBE": [0.0, 0.0, 0.0], "range": [0.0, 0.0, 0.0], "range_without_RPBE": [0.0, 0.0, 0.0]}}}, "in_rev-vdW-DF2": {"apart": {"Al(CH3)Cl2*": "Al to 1 Al; Cl to 1 Al (×2)", "AlCl2*": "Al to 2 Al; Cl to 1 Al", "CH3*": "C to 1 Al"}, "along_the_path": {"before": {"eV_against_the_top_on_the_structures_mesh": -0.04, "parting_Al1–C2_Å": 2.18, "bonded": "Al to 2 Al; C to 1 Al; Cl to 1 Al"}, "top": {"eV_against_the_top_on_the_structures_mesh": 0.0, "parting_Al1–C2_Å": 2.63, "bonded": "Al to 1 Al; C to 1 Al; Cl to 1 Al"}, "after": {"eV_against_the_top_on_the_structures_mesh": -0.16, "parting_Al1–C2_Å": 4.11, "bonded": "Al to 2 Al; C to 1 Al; Cl to 1 Al"}}, "at_the_top": {"bonds_to_the_slab_Å": {"Al1–Al(s)": [2.51], "C2–Al(s)": [2.04], "Cl7–Al(s)": [2.43]}, "own_bonds_Å": {"C2–H3": 1.11, "C2–H4": 1.1, "C2–H5": 1.11, "Al1–Cl6": 2.13, "Al1–Cl7": 2.31}, "bader_charge_e": -1.43, "bader_charges_e": {"Al1": 1.05, "C2": -0.76, "H3": 0.02, "H4": -0.0, "H5": -0.05, "Cl6": -0.81, "Cl7": -0.88}, "work_function_eV": {"clean": 3.87, "with_it": 4.43}, "largest_move_of_a_slab_atom_Å": 0.51, "wavenumbers_cm-1": "28i 49 62 85 103 123 163 170 196 243 326 418 500 525 610 1173 1379 1420 2842 2910 2957", "structure_Å": "Al1 0.00 0.00 2.46; C2 -2.62 -0.21 2.37; H3 -3.66 -0.48 2.64; H4 -2.46 0.78 2.83; H5 -2.04 -0.98 2.93; Cl6 0.19 0.75 4.44; Cl7 0.71 -2.20 2.54; Al(s) 0.21 0.61 0.03; Al(s) -2.59 -0.28 0.33; Al(s) 0.66 -2.45 0.12"}}, "notes": ["No barrier was sought between the gas and its adsorbed state."], "run_times": ["a search for a fragment's poses with the learned potential PET-MAD (97 atoms): 522 s on 16 vCPUs (AMD EPYC).", "a search for a step's saddles with the learned potential PET-MAD (97 atoms): 1,306 s on 16 vCPUs (Intel Xeon).", "rev-vdW-DF2 search for a saddle and its ends in our DFT code, with the learned potential PET-MAD choosing the steps, 2 runs (97 atoms): 407 to 608 s each on 16 vCPUs (AMD EPYC).", "rev-vdW-DF2 relaxation of a slab in our DFT code (90 atoms): 31 s on 16 vCPUs (AMD EPYC).", "rev-vdW-DF2 single point on a slab in our DFT code, with a search for lower electronic states, 3 runs (90 to 97 atoms): 43 to 650 s each on 16 vCPUs (AMD EPYC, Intel Xeon).", "r²SCAN+rVV10 single point on a slab in our DFT code, with a search for lower electronic states, 2 runs (90 to 97 atoms): 135 to 217 s each on 16 vCPUs (AMD EPYC).", "optB88-vdW single point on a slab in our DFT code, with a search for lower electronic states, 2 runs (90 to 97 atoms): 32 to 75 s each on 16 vCPUs (AMD EPYC, Intel Xeon).", "RPBE single point on a slab in our DFT code, with a search for lower electronic states, 2 runs (90 to 97 atoms): 42 to 56 s each on 16 vCPUs (AMD EPYC, Intel Xeon).", "searches for saddles and their ends with a learned potential, and not DFT (97 atoms): 29 s on one shared H100.", "rev-vdW-DF2 force constants of an adsorbate by finite differences in our DFT code, 2 runs (97 atoms): 316 to 350 s each on 16 vCPUs (AMD EPYC)."]}